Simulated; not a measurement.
{"formula": "PrZn3", "space_group": "Pnma", "property": "Bader charges", "method": {"name": "r²SCAN, with Bader's analysis of the density", "program": "our DFT code", "known_error": "In our tests on ten compounds of lanthanides with 4f in the core, our DFT code's charge on the lanthanide was 0.03 to 0.08 e higher than VASP's, and no other element's differed by more."}, "notes": ["Sites are numbered by element in the order of the structure's list, and are given only where an element's atoms differ by 0.05 e or more.", "A Bader charge is not an oxidation state: in a salt it's usually smaller, and in an alloy it also counts how the atoms share the space.", "Our own script averages the atoms' charges, and gives any maximum of the density on a bond between two like atoms of a non-metal or metalloid to those atoms.", "Electrons between the atoms, as in an electride, count as an atom's unless the density has a maximum there.", "The remaining notes are on the crystal's structure and ground state.", "Pr is calculated as trivalent, with its 4f electrons held in the core, so their moment and levels are left out. Its PAW file is pslibrary's, regenerated with an added f projector that was set by agreement with VASP."], "values": {"mean_charges_e": {"Pr": 1.38, "Zn": -0.46}, "charges_of_unlike_sites_e": {"Zn1": -0.47, "Zn2": -0.53, "Zn3": -0.38}, "mean_basin_volumes_Å3": {"Pr": 21.5, "Zn": 19.0}}, "structure": {"cell": {"a": 6.709, "b": 4.534, "c": 10.319}, "sites": [["Pr", "4c", 0.2216, 0.25, 0.1508], ["Zn", "4c", 0.0918, 0.25, 0.8517], ["Zn", "4c", 0.2663, 0.25, 0.4501], ["Zn", "4c", 0.4645, 0.25, 0.8875]], "relaxed_in": "r²SCAN", "starting_structure": "a calculated one from the Materials Project"}, "ground_state": {"method": "r²SCAN", "program": "our DFT code", "energy_above_hull_meV_per_atom": 15, "magnetic_order_without_4f_moments": "none"}, "run_times": {"this_property": ["Our DFT code, r²SCAN single point with Bader charges (16 atoms, 288 k-points): 25 s on 16 vCPUs (AMD EPYC)."]}}